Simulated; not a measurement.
{"formula": "La3Co", "space_group": "Cmcm", "property": "relaxed structure and formation energy", "method": {"name": "r²SCAN", "program": "dft", "known_error": "On alloys and other crystals with few anions or none in our tests, it missed measured formation enthalpies by 0.05 eV per atom and volumes by 1.5% on average. Its competing phases and elements may have used any of our builds. Put on one zero, their energies agreed within 0.13 meV per atom in nine of ten, but about one magnetic run in fifty ended in another state."}, "notes": ["A learned potential took the relaxation's first steps, and DFT finished it. No distortion of lower symmetry was looked for, except any that an order of spins or orbitals brings, so the crystal may be unstable against one.", "The hull is built from a list of measured and predicted phases of these elements, in the same method. Most of those were relaxed by a learned potential and then loosely by DFT, which in a few left the potential's cell as it was.", "In our tests the cohesive energies of 22 transition metals missed by 0.4 eV per atom on average, and a compound carries its elements' errors in proportion.", "The states at the Fermi level are averaged over about 0.1 eV.", "A label such as La1 counts that element's sites, in the structure's order.", "The formation energy is relative to double hcp La and ferromagnetic fcc Co (lower in r²SCAN than its usual form).", "r²SCAN puts the magnetic metals Cr, Fe and Co too low in energy beside many of their compounds, so one that has been made can seem unstable, most of all where that element is among its competing phases. In our tests, the formation energies of CoSb, Co₂P, Zr₂Co, HfCo₂, FeGe, FeSi and Cr₃Si lay about 0.1 to 0.2 eV per atom above measured ones, but those of Pt's alloys with Cr or Fe (CrPt₃, FePt, FePt₃ and Fe₃Pt) lay about as far below."], "caution": "Some of these results are doubtful; see the notes after them.", "values": {"formation_energy_eV_per_atom": 0.025, "energy_above_hull_meV_per_atom": 78, "cohesive_energy_eV_per_atom": 4.1, "band_gap_eV": 0.0, "states_at_fermi_level_per_eV_per_atom": 1.22, "unenhanced_sommerfeld_coefficient_mJ_per_K2_per_mol_of_atoms": 2.88, "density_g_per_cm3": 6.45, "volume_Å3_per_atom": 30.63, "magnetic_order": "ferromagnetic", "kind_of_order_is_decided_in_this_method": false, "net_moment_μB_per_formula_unit": 0.43, "dimensions_of_bonding": 3, "is_polar": false, "nearest_neighbours_Å": {"La–Co": 2.68}, "neighbours": {"La1": "2 Co at 2.68 Å (90° apart) and 8 La (2 at 3.65, 2 at 3.78 and 4 at 3.88 Å)", "La2": "3 Co (2 at 2.89 and 1 at 3.60 Å, the nearest two 81° apart) and 11 La at 3.55 to 4.08 Å", "Co": "8 La (2 at 2.68, 4 at 2.89 and 2 at 3.60 Å)"}, "shortest_distances_of_other_pairs_Å": {"Co–Co": 3.78}, "lowest_mixture_of_other_formulas": [{"formula": "La4Co", "space_group": "I4_1/amd", "share_of_atoms": 0.833, "formation_energy_eV_per_atom": -0.05, "structure_is_from": "Alexandria"}, {"formula": "LaCo", "space_group": "P6_3/mmc", "share_of_atoms": 0.167, "formation_energy_eV_per_atom": -0.07, "structure_is_from": "our own calculations"}], "energy_above_that_mixture_meV_per_atom": 78}, "measured": ["Measured on CoLa3 (Pnma): band gap 0 eV (a metal, no gap).", "Measured on CoLa3 (D0_11, Pnma): band gap 0 eV (a metal, no gap)."], "structure": {"cell": {"a": 3.777, "b": 12.679, "c": 10.232}, "sites": [["La", "4c", 0, 0.1024, 0.25], ["La", "8f", 0, 0.3538, 0.0765], ["Co", "4c", 0, 0.7522, 0.25]], "relaxed_in": "r²SCAN", "before_relaxation": {"source": "a calculated one from the Alexandria database", "space_group": "Cmcm", "cell": {"a": 3.791, "b": 12.37, "c": 10.184}, "sites": [["La", "4c", 0, 0.0972, 0.25], ["La", "8f", 0, 0.3578, 0.0736], ["Co", "4c", 0, 0.7663, 0.25]]}}, "notes_on_the_results": {"notes": ["Another structure of this formula, one from the Materials Project in space group Pnma, lies 49 meV per atom below the crystal. That structure has a formation energy of −0.024 eV per atom and 29.9 Å³ per atom, and is listed with 16 atoms in its primitive cell. On its own mesh of k-points, that structure's gap is zero in r²SCAN. The Materials Project or the COD lists a sample in that space group.", "The magnetic order is undecided, since the lowest states are too close to rank with confidence. DFT often gives a metal weak moments that the real one lacks, so this one's may not be real."]}, "run_times": {"relaxation_and_ground_state": ["The learned potential PET-OMat, first guess at the structure, which DFT may not use (8 atoms): 8 s on 4 vCPUs (AMD EPYC).", "r²SCAN single point, 9 runs (8 atoms): from 16 s (180 k-points, light settings) to 3.2 min (180 k-points, spin-polarised, light settings) on 4 vCPUs, summing to 10 min.", "r²SCAN single point, 2 runs (8 atoms, spin-polarised): 36 s (180 k-points, light settings) and 56 s (432 k-points) on 16 vCPUs (AMD EPYC).", "r²SCAN relaxation, 3 runs (8 atoms): from 20 s (180 k-points, 7 steps) to 42 s (160 k-points, spin-polarised, 7 steps) on 16 vCPUs (AMD EPYC), summing to 1.7 min.", "r²SCAN single point with band energies (8 atoms, 432 k-points, bands at 168 k-points, spin-polarised): 40 s on 16 vCPUs (AMD EPYC).", "Together these used 1.7 vCPU-hours."]}}